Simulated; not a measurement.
{"formula": "Au4Zn2AlSn", "space_group": "R-3m", "property": "Bader charges", "method": {"name": "r²SCAN, with Bader's analysis of the density", "program": "our DFT code", "known_error": "In our tests on over 100 crystals, our DFT code's and VASP's mean charges of an element differed by 0.01 e in the median, and by about 0.3 e at most, in perchlorates, where our DFT code's match a calculation with all the electrons."}, "notes": ["Sites are numbered by element in the order of the structure's list, and are given only where an element's atoms differ by 0.05 e or more.", "A Bader charge is not an oxidation state: in a salt it's usually smaller, and in an alloy it also counts how the atoms share the space.", "Our own script averages the atoms' charges, and gives any maximum of the density on a bond between two like atoms of a non-metal or metalloid to those atoms.", "Electrons between the atoms, as in an electride, count as an atom's unless the density has a maximum there.", "The values leave out spin–orbit coupling."], "structure": {"cell": {"a": 4.389, "c": 25.818}, "sites": [["Au", "6c", 0, 0, 0.1057], ["Au", "6c", 0, 0, 0.3676], ["Zn", "6c", 0, 0, 0.2569], ["Al", "3a", 0, 0, 0], ["Sn", "3b", 0, 0, 0.5]], "relaxed_in": "r²SCAN", "starting_structure": "a calculated one from the Alexandria database"}, "values": {"mean_charges_e": {"Au": -0.94, "Zn": 0.6, "Al": 1.93, "Sn": 0.63}, "charges_of_unlike_sites_e": {"Au1": -0.85, "Au2": -1.03}, "mean_basin_volumes_Å3": {"Au": 22.7, "Zn": 12.3, "Al": 6.5, "Sn": 21.5}}, "ground_state": {"method": "r²SCAN", "program": "our DFT code", "energy_above_hull_meV_per_atom": 103, "magnetic_order": "none"}, "run_times": {"this_property": ["Our DFT code, r²SCAN single point with Bader charges (8 atoms, 722 k-points): 16 s on 4 vCPUs (AMD EPYC)."]}}